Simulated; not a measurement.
{"formula": "CaSi2O5", "space_group": "C2/c", "property": "the elastic constants, and the bulk, shear and Young's moduli", "method": {"name": "small strains, starting from the crystal as relaxed in BLYP", "program": "our DFT code", "run_in": "BLYP", "as_run": ["Our DFT code strained the relaxed crystal, in BLYP."], "by_quantity": ["bulk modulus: BLYP, Hill's mean"], "in_general": "The cell is strained slightly along each independent direction, its atoms are relaxed, and the elastic constants are read from the stresses, in the ground state's own method and magnetic order. The moduli are Hill's means for a dense polycrystal at 0 K. They say how a perfect crystal gives at first, and nothing of when it yields or breaks. Our DFT code, VASP or ABINIT gives the forces and stresses, and our own scripts fit the constants to them. Outside our DFT code they also relax the atoms, and they correct VASP's stress for its cutoff."}, "notes": ["Our DFT code strained the relaxed crystal, in BLYP."], "structure": {"cell": {"a": 6.505, "b": 8.52, "c": 6.685, "beta": 113.91}, "sites": [["Ca", "4e", 0, 0.3267, 0.25], ["Si", "4a", 0, 0, 0], ["Si", "4e", 0, 0.6843, 0.25], ["O", "4e", 0, 0.0587, 0.25], ["O", "8f", 0.092, 0.202, 0.6028], ["O", "8f", 0.1976, 0.4355, 0.9075]], "relaxed_in": "BLYP", "starting_structure": "a guess that was made from an entry of the Crystallography Open Database, and that a learned potential may have relaxed"}, "values": {"bulk_modulus_in_GPa": 155, "shear_modulus_in_GPa": 79, "Young's_modulus_in_GPa": 202}, "notes_on_the_results": {"notes": ["Elastic constants in GPa (atoms relaxed under strains of about 1%, x along a and y in the plane of a and b): C₁₁ = 226, C₁₂ = 82.2, C₁₃ = 80.8, C₂₂ = 364, C₂₃ = 104, C₃₃ = 328, C₄₄ = 39.0, C₅₅ = 94.9, C₆₆ = 88.1, C₁₅ = 37.3, C₂₅ = 9.1, C₃₅ = −6.1, C₄₆ = 17.5.", "A polycrystal, by Hill's mean: bulk modulus 155 GPa, shear modulus 78.6 GPa, Young's modulus 202 GPa, Poisson's ratio 0.28."]}, "run_times": {"this_calculation": ["Our DFT code, BLYP relaxation in a fixed cell for the elastic constants, 9 runs (16 atoms, 120 k-points): from 5 s (2 steps) to 28 s (5 steps) on 16 vCPUs (Intel Xeon), summing to 1.8 min."]}}